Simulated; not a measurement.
{"formula": "Ti2PdC", "space_group": "P6_3/mmc", "property": "surface energy and work function", "of": {"face": "(1 0 -1 0)", "termination": "Pd (out of Ti2Pd), with 2 Ti (out of Ti2Pd) at 0.87 Å and 2 C at 1.74 Å beneath it as cut"}, "method": {"name": "r²SCAN on a slab", "program": "dft", "known_error": "In our r²SCAN tests, work functions were 0.2 eV too low on average and up to 0.7 (37 faces of 16 crystals), and five elements' mean surface energies within 21% of measurement; compounds' are untested."}, "notes": ["The surface stress is rough: in our test on one face of a metal, it went from 0.8 to 1.9 N/m with the mesh and the thickness.", "The cut isn't flat, but goes round some atoms.", "The cut breaks 30.0 Ti–Ti (2.96 to 3.02 Å), 10.0 Pd–Pd (3.02 Å), 10.0 Ti–C (2.11 Å) and 10.0 Ti–Pd (2.74 Å) bonds per nm², for the two new faces together.", "The slab is bare and stoichiometric. A learned potential (PET-OMat) chose its cut and starting positions, from which r²SCAN relaxed it. A reconstruction may have been missed, and no other thickness was tried."], "structure": {"cell": {"a": 3.018, "c": 13.258}, "sites": [["Ti", "4f", "1/3", "2/3", 0.5901], ["Pd", "2c", "1/3", "2/3", 0.25], ["C", "2a", 0, 0, 0]], "relaxed_in": "r²SCAN", "starting_structure": "a calculated one, made by putting other elements into a structure from the Materials Project or the Crystallography Open Database and relaxing it with the learned potential PET-OMat", "slab": {"atoms": 32, "thickness_A": 10.5, "surface_cell": {"a": 3.02, "b": 13.26, "gamma": 90.0}}}, "values": {"surface_energy_J_per_m2": 1.97, "work_function_eV": 4.17, "tensile_surface_stress_averaged_over_directions_N_per_m": 1.7, "outer_atoms_move_out_from_slab_middle_A": {"Pd": -0.31}}, "ground_state": {"method": "r²SCAN", "program": "dft", "energy_above_hull_meV_per_atom": 46, "magnetic_order": "none"}, "run_times": {"this_property": ["The learned potential PET-OMat, first guess at the structure, which DFT may not use (8 atoms): 11 s on 4 vCPUs (AMD EPYC).", "The learned potential PET-OMat, screening and relaxations of candidate slabs, 3 runs (at most 112 atoms): from 65 s (1 face) to 4.0 min (13 faces) on 16 vCPUs (AMD EPYC), summing to 7.2 min.", "r²SCAN relaxation in a fixed cell (8 atoms, 144 k-points, cell with vacuum, 4 steps): 21 s on 4 vCPUs (Intel Xeon 6975P-C).", "r²SCAN relaxation in a fixed cell, 2 runs (36 k-points, cell with vacuum): 47 s (32 atoms, 4 steps) and 3.1 min (40 atoms, 5 steps) on 16 vCPUs (Intel Xeon).", "r²SCAN single point, 4 runs (8 atoms): from 13 s (324 k-points, cell with vacuum) to 2.9 min (1,872 k-points) on 4 vCPUs, summing to 5.5 min.", "r²SCAN single point, 2 runs (cell with vacuum): 62 s (32 atoms, 90 k-points) and 3.3 min (40 atoms, 72 k-points) on 16 vCPUs (Intel Xeon).", "Together these used 4.5 vCPU-hours.", "These runs were for 3 cuts of its faces together."]}}